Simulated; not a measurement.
{"formula": "Ca3Al4Si6", "space_group": "P-3m1", "property": "electric field gradients and quadrupole couplings", "method": {"name": "r²SCAN", "program": "dft", "known_error": "In our tests on 74 crystals, 83 quadrupole couplings of various elements lay typically 10% from the measured ones, and within 25% four times in five, though small ones can be far off."}, "notes": ["The gradients are for atoms at rest. Vzz is the tensor's principal value of largest size. A coupling is the size of eQVzz/h, for the isotope's tabulated quadrupole moment Q (Stone, IAEA, INDC(NDS)-0833, 2021). A site's number counts its element's sites in the structure's order."], "structure": {"cell": {"a": 4.091, "c": 18.873}, "sites": [["Ca", "1a", 0, 0, 0], ["Ca", "2c", 0, 0, 0.3772], ["Al", "2d", "1/3", "2/3", 0.141], ["Al", "2d", "1/3", "2/3", 0.7625], ["Si", "2d", "1/3", "2/3", 0.2779], ["Si", "2d", "1/3", "2/3", 0.5184], ["Si", "2d", "1/3", "2/3", 0.8995]], "relaxed_in": "r²SCAN", "starting_structure": "a calculated one, made by putting other elements into a structure from the Materials Project or the Crystallography Open Database and relaxing it with the learned potential PET-OMat"}, "values": {"sites": {"Ca1": {"Vzz_1e21_V_per_m2": -0.12, "asymmetry": 0.0, "isotope": "43Ca", "quadrupole_coupling_size_MHz": 0.119, "highest_NQR_line_MHz": 0.026}, "Ca2": {"Vzz_1e21_V_per_m2": 0.57, "asymmetry": 0.0, "isotope": "43Ca", "quadrupole_coupling_size_MHz": 0.561, "highest_NQR_line_MHz": 0.12}, "Al1": {"Vzz_1e21_V_per_m2": 0.62, "asymmetry": 0.0, "Vzz_axis": "along c (towards a neighbouring Si)", "isotope": "27Al", "quadrupole_coupling_size_MHz": 2.21, "highest_NQR_line_MHz": 0.662}, "Al2": {"Vzz_1e21_V_per_m2": 0.67, "asymmetry": 0.0, "Vzz_axis": "along c (towards a neighbouring Si)", "isotope": "27Al", "quadrupole_coupling_size_MHz": 2.36, "highest_NQR_line_MHz": 0.708}, "Si1": {"Vzz_1e21_V_per_m2": 0.59, "asymmetry": 0.0}, "Si2": {"Vzz_1e21_V_per_m2": -2.8, "asymmetry": 0.0}, "Si3": {"Vzz_1e21_V_per_m2": 0.4, "asymmetry": 0.0}}}, "ground_state": {"method": "r²SCAN", "program": "dft", "energy_above_hull_meV_per_atom": 17, "magnetic_order": "none"}, "notes_on_the_results": {"notes": ["By Löwdin's projections, Al1's p orbital along the axis of Vzz holds 0.65 electrons, and the two across it 0.65 each on average; Al2's p orbital along the axis of Vzz holds 0.65 electrons, and the two across it 0.64 each on average. These counts move charge from anions to cations, so they compare only between sites with like neighbours, and to about 0.03 electron. In our tests an imbalance of under 0.2 electron followed the gradient poorly.", "At Ca1, Ca2, Si1, Si2 and Si3, a coarser mesh of k-points may change the gradient by up to a quarter, or by 0.04 × 10²¹ V/m² where it is small."]}, "run_times": {"this_property": ["r²SCAN single point with electric field gradients, 2 runs (13 atoms): 6 s (441 k-points) and 8 s (882 k-points) on 16 vCPUs (AMD EPYC).", "r²SCAN single point (13 atoms, 441 k-points): 6 s on 16 vCPUs (AMD EPYC).", "Together these used 5.3 vCPU-minutes."]}}